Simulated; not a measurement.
{"formula": "C6H4S4", "space_group": "P2_1/c", "property": "refractive index and optical absorption", "method": {"name": "r²SCAN+rVV10 by independent particles, moved to HSE06's gap, without excitons, local fields, phonons or spin–orbit coupling", "program": "dft", "known_error": "In our tests on three crystals of molecules or rare-gas atoms the refractive index was 6 to 9% too high, partly because their relaxed cells are denser than the measured ones."}, "notes": ["Local fields, which are strong in a molecule or a molecular ion, would lower the index most along its bonds, and can halve the birefringence.", "The onsets rest on HSE06's gap, which is too narrow in such crystals, and leave out excitons, which lower a real edge and so take back much of that error, or reverse it. In our two tests, that gap lay 0.3 and 0.4 eV above the measured edge of absorption."], "caution": "The crystal's structure or ground state is in some doubt; see the notes after the results.", "values": {"refractive_index_at_long_wavelengths": 2.08, "electronic_permittivity": 4.32, "refractive_index_at_589_nm": 2.24, "refractive_index_at_589_nm_by_polarisation": {"along b": 1.89, "at 19° from a": 2.36, "at 57° from c": 2.43}, "birefringence_at_long_wavelengths": 0.426, "birefringence_at_589_nm": 0.542, "abbe_number": null, "onset_of_direct_absorption_at_1_per_μm_eV": 2.39, "onset_above_band_gap_eV": 0.23, "onset_of_direct_absorption_at_10_per_μm_eV": 3.01, "direct_absorption_at_589_nm_per_μm": 0, "efficiency_of_an_ideal_solar_cell_0.5_μm_thick_by_direct_absorption_percent": 13.3}, "structure": {"cell": {"a": 13.692, "b": 3.867, "c": 17.972, "beta": 127.54}, "sites": [["C", "4e", 0.0015, 0.0752, 0.4667], ["C", "4e", 0.0553, 0.668, 0.6872], ["C", "4e", 0.0675, 0.1441, 0.8739], ["C", "4e", 0.4211, 0.1683, 0.3053], ["C", "4e", 0.456, 0.6455, 0.1402], ["C", "4e", 0.4962, 0.4244, 0.4644], ["H", "4e", 0.1104, 0.5762, 0.759], ["H", "4e", 0.1256, 0.0338, 0.8582], ["H", "4e", 0.359, 0.0782, 0.2335], ["H", "4e", 0.4045, 0.5368, 0.1622], ["S", "4e", 0.1324, 0.6532, 0.1475], ["S", "4e", 0.1388, 0.2085, 0.4876], ["S", "4e", 0.3552, 0.1567, 0.8544], ["S", "4e", 0.3734, 0.7079, 0.5253]], "relaxed_in": "r²SCAN+rVV10", "starting_structure": "a measured one from the Crystallography Open Database"}, "ground_state": {"method": "r²SCAN+rVV10", "program": "dft", "energy_above_hull_meV_per_atom": 290, "magnetic_order": "none"}, "notes_on_the_results": {"notes": ["Every transition is moved up by 0.79 eV, which makes the least direct gap 2.16 eV, as in HSE06. That is also its band gap.", "The transition across r²SCAN+rVV10's least direct gap, at Γ, is forbidden or nearly so: its Kane energy 2|p|²/m is under 0.01 eV. The first transition at that point whose mean Kane energy is 1 eV or more lies 1.61 eV higher.", "Some polarisation reaches 1 per μm at 2.37 eV, and at 2.55 eV all of them do, a spread of 0.18 eV. The first polarisation lies nearly perpendicular to the ab plane and the last along b, 90° apart.", "Up to 9 eV, the mean ε₂, smoothed by 0.1 eV, has 6 peaks, of which the lowest in energy and the most prominent are 3.8 at 3.9 eV, 3.9 at 6.4 eV, 4.9 at 7.1 eV and 4.5 at 8.7 eV.", "The mean index rises by 0.1571 from 656 to 486 nm, for an Abbe number of 7.9, which doesn't count, since the crystal absorbs at or near those wavelengths.", "Sunlight (AM1.5G) offers 11.4 mA/cm² above the band gap of 2.16 eV, of which a film 500 nm thick on a mirror, with no reflection at its front, absorbs 7.8. With only the radiative loss of a perfect absorber with that gap, a film's efficiency would be 13.3%.", "The remaining notes are on the crystal's structure and ground state.", "In our tests on crystals of molecules, so narrow a gap in r²SCAN+rVV10 was typically 25 to 40% narrower than HSE06's, which may itself be too narrow."]}, "run_times": {"this_property": ["HSE06 single point with band energies (56 atoms, 18 k-points, bands at 8 k-points): 59 s on 32 vCPUs (Intel Xeon).", "r²SCAN+rVV10 single point with independent-particle optics (56 atoms, 24 k-points, 267 bands, k·p interpolation between the k-points): 55 s on 16 vCPUs (Intel Xeon).", "r²SCAN+rVV10 single point with independent-particle optics (56 atoms, 24 k-points, 1 k-point for the optics, 71 empty bands): 40 s on 16 vCPUs (Intel Xeon).", "Together these used 57 vCPU-minutes."]}}